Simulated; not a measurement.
{"formula": "YCo3Ni2", "space_group": "P6/mmm", "property": "electric field gradients and quadrupole couplings", "method": {"name": "r²SCAN", "program": "our DFT code", "known_error": "In our tests on 74 crystals, none a known magnet or with a U, 83 quadrupole couplings lay typically 10% from the measured ones, but small ones can be far off, and in four salts with nearly degenerate d orbitals Fe's Mössbauer splittings were mostly 1.6 to 3 times too large."}, "notes": ["The gradients are for atoms at rest. Vzz is the tensor's principal value of largest size. A coupling is the size of eQVzz/h, for the isotope's tabulated quadrupole moment Q (Stone, IAEA, INDC(NDS)-0833, 2021).", "The gradient at Ni is less sure than the known error says. In our repeats of gradients over 0.3 × 10²¹ V/m² that passed our other checks, our DFT code's and VASP's sizes differed by over a quarter at 17 of 48 sites of Ni and 12 of 44 of Ir, against 4% of all others.", "The gradients are those of the magnetic state, whose order, uneven filling of the orbitals or slight distortion can give a site a gradient or an asymmetry that the structure's symmetry forbids. Where it makes a site's atoms differ, the largest is given. An NQR line leaves out the hyperfine field of that order, which would split it.", "The remaining notes are on the crystal's structure and ground state.", "r²SCAN puts the magnetic metals Cr, Fe and Co too low in energy beside many of their compounds, so one that has been made can seem unstable, most of all where that element is among its competing phases.", "r²SCAN can give a metal moments that are too large, or that the real one lacks, and can choose the wrong order."], "caution": "Some of these results are doubtful; see the notes after them.", "structure": {"cell": {"a": 4.862, "c": 3.995}, "sites": [["Y", "1a", 0, 0, 0], ["Co", "3g", 0.5, 0, 0.5], ["Ni", "2c", "1/3", "2/3", 0]], "relaxed_in": "r²SCAN", "starting_structure": "a calculated one from the Materials Project"}, "values": {"sites": {"Y": {"Vzz_1e21_V_per_m2": 8.01, "asymmetry": 0.0}, "Co": {"Vzz_1e21_V_per_m2": -6.4, "asymmetry": 0.66, "Vzz_axis": "at right angles to c", "isotope": "59Co", "quadrupole_coupling_size_MHz": 65.0, "highest_NQR_line_MHz": 13.3}, "Ni": {"Vzz_1e21_V_per_m2": 0.07, "asymmetry": 0.0, "isotope": "61Ni", "quadrupole_coupling_size_MHz": 0.261, "highest_NQR_line_MHz": 0.131}}}, "ground_state": {"method": "r²SCAN", "program": "our DFT code", "energy_above_hull_meV_per_atom": 49, "magnetic_order": "ferromagnetic"}, "notes_on_the_results": {"notes": ["By Löwdin's projections, Co's d orbitals hold 7.74 electrons, and dxy + dx²−y² − (dxz + dyz)/2 − dz² is −0.05, with z along the axis of Vzz. These counts move charge from anions to cations, so they compare only between sites with like neighbours, and to about 0.03 electron. A positive imbalance makes Vzz more positive, but uneven p orbitals, which aren't counted, often outweigh it.", "At Y and Ni, a coarser mesh of k-points may change the gradient by up to a quarter, or by 0.04 × 10²¹ V/m² where it is small."]}, "run_times": {"this_property": ["Our DFT code, r²SCAN single point with electric field gradients (6 atoms, 6,069 k-points, spin-polarised): 56 s on 16 vCPUs (AMD EPYC).", "Our DFT code, r²SCAN single point with electric field gradients (6 atoms, 2,704 k-points, spin-polarised): 1.9 min on 4 vCPUs (AMD EPYC).", "Our DFT code, r²SCAN single point (6 atoms, 1,300 k-points, spin-polarised): 70 s on 4 vCPUs (AMD EPYC).", "Together these used 27 vCPU-minutes."]}}